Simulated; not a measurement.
{"formula": "CeRhIn5", "space_group": "P4/mmm", "property": "the elastic constants, and the bulk, shear and Young's moduli", "method": {"name": "small strains, starting from the crystal as relaxed in LDA", "program": "our DFT code", "run_in": "LDA", "as_run": ["Our DFT code strained the relaxed crystal, in LDA."], "in_general": "The cell is strained slightly along each independent direction, its atoms are relaxed, and the elastic constants are read from the stresses, in the ground state's own method and magnetic order. The moduli are Hill's means for a dense polycrystal at 0 K. They say how a perfect crystal gives at first, and nothing of when it yields or breaks. Our DFT code, VASP or ABINIT gives the forces and stresses, and our own scripts fit the constants to them. Outside our DFT code they also relax the atoms, and they correct VASP's stress for its cutoff."}, "notes": ["Our DFT code strained the relaxed crystal, in LDA."], "values": {"bulk_modulus_in_GPa": 89, "shear_modulus_in_GPa": 49, "Young's_modulus_in_GPa": 123}, "structure": {"cell": {"a": 4.584, "c": 7.354}, "sites": [["Ce", "1a", 0, 0, 0], ["Rh", "1b", 0, 0, 0.5], ["In", "1c", 0.5, 0.5, 0], ["In", "4i", 0, 0.5, 0.3019]], "relaxed_in": "LDA", "starting_structure": "a calculated one from the Materials Project"}, "notes_on_the_results": {"notes": ["Elastic constants in GPa (atoms relaxed under strains of about 2%, x along a and y in the plane of a and b): C₁₁ = 159, C₁₂ = 44.8, C₁₃ = 62.0, C₃₃ = 148, C₄₄ = 51.6, C₆₆ = 43.0.", "A polycrystal, by Hill's mean: bulk modulus 89.1 GPa, shear modulus 48.6 GPa, Young's modulus 123 GPa, Poisson's ratio 0.27."]}, "run_times": {"this_calculation": ["Our DFT code, LDA relaxation in a fixed cell for the elastic constants, 6 runs (7 atoms, 2,025 k-points, spin-polarised): from 42 s (3 steps) to 6.5 min (5 steps) on 16 vCPUs, summing to 20 min."]}}